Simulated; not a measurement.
{"formula": "YScGeO5", "space_group": "C2/c", "property": "band gap", "method": {"name": "HSE06, without phonons or spin–orbit coupling, but for the values that name the coupling", "program": "dft"}, "structure": {"cell": {"a": 6.731, "b": 9.06, "c": 7.179, "beta": 112.46}, "sites": [["Y", "4e", 0, 0.3275, 0.25], ["Sc", "4a", 0, 0, 0], ["Ge", "4e", 0, 0.6734, 0.25], ["O", "4e", 0, 0.0949, 0.25], ["O", "8f", 0.1213, 0.2156, 0.6225], ["O", "8f", 0.1705, 0.4493, 0.9287]], "relaxed_in": "r²SCAN", "starting_structure": "a calculated one from the Alexandria database"}, "values": {"band_gap_eV": 5.35, "gap_type": "direct", "valence_top_at": "Γ", "conduction_bottom_at": "Γ", "least_direct_gap_eV": 5.35, "band_gap_with_spin_orbit_eV": 5.36}, "ground_state": {"method": "r²SCAN", "program": "dft", "energy_above_hull_meV_per_atom": 69, "band_gap_eV": 4.31, "magnetic_order": "none"}, "notes_on_the_results": {"notes": ["The gap with spin–orbit coupling is HSE06's, plus the 0.01 eV that the coupling adds to the gap in r²SCAN on this structure."], "on_the_method": {"known_error": "In our tests on crystals other than halides to which it gave 4 to 6 eV, HSE06 missed 14 measured band gaps by 0.4 eV on average, nearly always too narrow, and 28 edges of absorption by as much, either way."}}, "run_times": {"this_property": ["HSE06 single point with band energies (16 atoms, 30 k-points, bands at 5 k-points): 20 s on 16 vCPUs (AMD EPYC).", "r²SCAN+SOC single point with band energies (16 atoms, 48 k-points, with a search for the band edges over many further k-points): 17 s on 16 vCPUs (AMD EPYC).", "Together these used 9.9 vCPU-minutes.", "Of these, the runs added for a study of the band edges with spin–orbit coupling (methods run: r²SCAN+SOC) used 4.5 vCPU-minutes.", "A calculation may also rest on runs that weren't added for it."]}}